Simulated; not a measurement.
{"subject": "A step of wet etching: the Ge–Si bond of GeH₂(SiH₃)–SiH₃, attacked in water by H₂O₂, as an oxidant, with 1 further water molecule", "context": "The cluster is a free molecule that stands for one site of SiGe, with no lattice to hold it. The etchant is met in peroxide baths. Clusters and etchants are crossed systematically, so this needn't be a workable etch, and one step's rate isn't a film's etch rate.", "cluster_smiles": "[SiH3][GeH2:1][SiH3:2]", "etchant_smiles": "[OH:3][OH:4]", "numbered_atoms": "1 is the centre, 2 leaves it, and 3 or an atom like it attacks, and parts from 4. Protons on N, O, S and halogens are free to move, so the names are of the starting forms.", "total_charge": 0, "method": {"search": "A learned potential (OrbMol-v2), with a correction for the solvent that we fitted to DFT, searched at random for the complexes, intermediates and saddles, with protons passing directly or by way of the other molecules. It kept only paths on which the named etchant breaks the named bond, though a water may bind the centre too, and which leave the cluster's other bonds whole. So an attack by another of the molecules, on another bond or on a capping group may be faster. Most of that search ran on a quicker network that we taught to copy the potential, which then refined the lowest. A further search sought only a 1,2-shift, in which the oxidant's O binds one end of the bond, and the other end moves on to it as the oxidant splits. All structures are closed shells, so no path by way of radicals, or of the solid's own electrons and holes, was searched.", "structures_and_vibrations": "B3LYP-D4 in PySCF, in a C-PCM continuum of water with SMD's radii (but at least 2 Å for metals), then converged the lowest candidates, followed each saddle downhill to both its ends by relaxations in short steps, and gave the vibrations, by differences of its forces. Its basis is def2-SVP on H to F, and def2-TZVP on heavier atoms without the main groups' f functions, with diffuse functions on N, chalcogens and halogens. Every structure, vibration and energy here is from DFT or beyond. ", "energies": "Final energies are single points by PySCF, in the def2-TZVPD basis with density fitting, in SMD's continuum of water at 25 °C, with SMD18's radii for Br and I and at least 2 Å for each metal. Elements past Kr have def2's scalar-relativistic core potentials, and there is no other relativity, no spin–orbit coupling and no counterpoise correction. The second continuum is C-PCM, with 1.2 times the van der Waals radii (1.32 Å for H, and at least 2.4 Å for metals) and no surface tensions. The values in a vacuum are on the same structures. There most ions with two or more negative charges don't bind their last electrons, which only the basis holds in. CCSD(T) is a composite estimate of its basis limit in a vacuum, with ωB97M-V's solvation energy added: Hartree–Fock in quadruple zeta, MP2's correlation extrapolated from triple and quadruple zeta (both by PySCF), and Psi4's DLPNO-CCSD(T) less its local MP2 in triple zeta, with its normal cut-offs, but for a tight one on pairs and looser ones on triples. The bases are jun-cc-pV(n+d)Z for H, B to F and Al to Cl, cc-pwCVnZ for the d block, and aug-cc-pwCVnZ less its highest diffuse shell for the heavier p block, with core potentials from Cu on. The d block's outer cores and the heavier p block's d shells are correlated, and other cores are frozen. On 14 small reactions of ours, the local approximation was 0.014 eV (0.6% of their mean size) from canonical CCSD(T) on average, and at most 0.04 eV (3%), and bound every complex a little too weakly.", "charges_and_bond_orders": "Charges, Wiberg's bond orders (both in intrinsic atomic orbitals) and frontier levels are ωB97M-V's in SMD. Atoms are numbered by their lines in that point's own structure, and angles are in degrees.", "free_energies": "A free energy adds to each method's energy the zero-point and thermal terms of a rigid rotor and harmonic oscillator, with Grimme's free-rotor entropy for soft modes, at 1 mol/L. Each state is the lowest arrangement that was found for it, with no symmetry number or entropy of conformers, so values are for one bond. Changes of conformer and of hydrogen bonds, the moves of protons away from an intermediate's centre or within the reactants' and products' complexes, and a metal's uptake of water are all taken to be fast.", "barriers_and_rates": "The barrier is the largest rise in free energy along the path, from the separate reactants, their complex, or any intermediate that is reached before that rise's top. B3LYP-D4, with estimated thermal terms, judges which minima off the path are so reached. But where such a minimum seemed deep enough to raise the barrier, and its way in lay within about 30 kJ/mol of that top, ωB97M-V at 25 °C settles it for all methods. Every method's barrier is along the path that is lowest by ωB97M-V, which needn't be its own lowest. Rates are Eyring's, with no tunnelling or recrossing. The continuum is that of pure water at 25 °C at every temperature, which is a rough stand-in for a hot or concentrated bath, and its own entropy is counted in the energy. Bringing molecules together costs a gas's entropy here, so a barrier from the separate reactants probably grows too fast with temperature, by roughly 15 kJ/mol in 100 K, and these rates give no reliable activation energy."}, "known_errors": "These calculations missed their check against measurements, in every method. On 31 measured rates of molecules in water, ωB97M-V's barriers are 13 kJ/mol (17%) off on average, which is over a hundredfold in rate. It orders 49 of 53 clearly different pairs of molecules' rates rightly, but its differences are about as far off as the measured ones are large. Against 19 etch rates of Si, Ge and their compounds, each taken as one site's barrier, it's 27 kJ/mol (30%) off, and orders only 16 of 21 clear pairs rightly, so it doesn't predict selectivities. Its 22 activation energies are 30 kJ/mol (51%) too low on average. No molecule tested an oxidation, fluoride's attack on Si, or any bond of Si or Ge but Si–O, and nothing tested HfO₂, ZrO₂, a low-k film or any III–V compound but AlN. For bonds of Ge, ωB97M-V rightly makes SiGe slower than Si in TMAH, but with a barrier 40 kJ/mol (46%) too high. That of Ge in H₂O₂ is 57 (83%) too high, which wrongly makes it slower than Si there, though it really etches far faster. In our oxidations by peroxides, ωB97M-V is on average 14 kJ/mol (about 12% of the barrier) above CCSD(T) at 100 highest saddles whose O–O is over 1.7 Å, by up to 49, but on average level with it at 292 shorter ones. So a barrier with a long O–O is probably too high, and its choice between two mechanisms with unlike O–O lengths is unreliable. The products' complex is the lowest oxidised form that was found, which may lie further steps beyond the last saddle. In our own tests, three new searches in place of the one, with an earlier and less thorough way of following them up, moved 102 barriers by 4 kJ/mol (6%) on average, 13 of them by over 10, and by at most 26. Converging and vibrating the structures again in a triple-zeta basis on every atom moved 21 smaller cases' barriers by 1.2 kJ/mol (1.4%) on average, and by at most 4. The forces leave out the grid's response. Adding it, on a finer grid, moved 34 structures' free energies by 0.3 kJ/mol on average (0.4% of a typical barrier), and by at most 3.", "separate_reactants": {"about": "The zero of every level is the cluster alone at 1 mol/L, and the etchant together with its waters at 1 mol/L, each in the continuum.", "cluster": {"centre": "Ge2", "centre's_charge": 0.05, "centre's_neighbours": [{"atoms": "Ge2–Si3", "group": "SiH₃, which leaves", "length_ang": 2.391, "bond_order": 1.0, "charge": 0.44}, {"atoms": "Ge2–Si1", "group": "SiH₃", "length_ang": 2.391, "bond_order": 1.0, "charge": 0.44, "angle_from_the_leaving_atom": 111}, {"atoms": "Ge2–H7", "group": "H", "length_ang": 1.545, "bond_order": 0.97, "charge": -0.07, "angle_from_the_leaving_atom": 109}, {"atoms": "Ge2–H8", "group": "H", "length_ang": 1.545, "bond_order": 0.97, "charge": -0.07, "angle_from_the_leaving_atom": 109}], "highest_filled_eV": -9.633, "lowest_empty_eV": 1.108}, "etchant_with_its_waters": {"molecules": "H₂O₂ + H₂O", "highest_filled_eV": -10.835}}, "mechanism": "oxidation in several steps", "lowest_path_found": [{"point": "the reactants' complex", "molecules": "GeSi₂H₈ + H₂O₂ + H₂O", "free_energy_at_25_C_kJ_per_mol": {"ωB97M-V": 26.1, "PBE0-D3(BJ)": 24.3, "r²SCAN-D4": 26.1, "LC-ωPBE-D3(BJ)": 26.5, "CCSD(T)": 27.5, "ωB97M-V in C-PCM": 34.5}, "energy_without_thermal_terms_by_ωB97M-V_kJ_per_mol": -17.0, "centre": "Ge2", "centre's_charge": 0.06, "centre's_neighbours": [{"atoms": "Ge2–Si3", "group": "SiH₃, which leaves", "length_ang": 2.39, "bond_order": 1.0, "charge": 0.44}, {"atoms": "Ge2–Si1", "group": "SiH₃", "length_ang": 2.392, "bond_order": 1.0, "charge": 0.44, "angle_from_the_leaving_atom": 113}, {"atoms": "Ge2–H10", "group": "H", "length_ang": 1.547, "bond_order": 0.96, "charge": -0.08, "angle_from_the_leaving_atom": 109}, {"atoms": "Ge2–H11", "group": "H", "length_ang": 1.545, "bond_order": 0.97, "charge": -0.07, "angle_from_the_leaving_atom": 109}], "imaginary_modes_counted_as_real_per_cm": ["78i", "23i"]}, {"point": "saddle 1", "what": "Between the two ends of its descents, Si3–O5 forms.", "unstable_mode_per_cm": "92i", "that_mode_mostly_changes": ["Si3–O5"], "free_energy_at_25_C_kJ_per_mol": {"ωB97M-V": 140.3, "PBE0-D3(BJ)": 141.3, "r²SCAN-D4": 134.3, "LC-ωPBE-D3(BJ)": 148.7, "CCSD(T)": 151.7, "ωB97M-V in C-PCM": 151.4}, "energy_without_thermal_terms_by_ωB97M-V_kJ_per_mol": 88.9, "centre": "Ge2", "centre's_charge": 0.04, "centre's_neighbours": [{"atoms": "Ge2–Si3", "group": "SiH₃(O), which leaves", "length_ang": 2.395, "bond_order": 0.96, "charge": 0.5}, {"atoms": "Ge2–Si1", "group": "SiH₃", "length_ang": 2.394, "bond_order": 1.0, "charge": 0.43, "angle_from_the_leaving_atom": 109}, {"atoms": "Ge2–H10", "group": "H", "length_ang": 1.549, "bond_order": 0.96, "charge": -0.08, "angle_from_the_leaving_atom": 109}, {"atoms": "Ge2–H11", "group": "H", "length_ang": 1.545, "bond_order": 0.96, "charge": -0.08, "angle_from_the_leaving_atom": 116}], "other_changing_bonds": [{"atoms": "Si3–O5", "length_ang": 2.31, "bond_order": 0.17}]}, {"point": "intermediate 1", "what": "an intermediate with the bond whole", "molecules": "GeSi₂H₁₀O₂ + H₂O", "free_energy_at_25_C_kJ_per_mol": {"ωB97M-V": 136.2, "PBE0-D3(BJ)": 135.3, "r²SCAN-D4": 127.5, "LC-ωPBE-D3(BJ)": 143.3, "CCSD(T)": 148.2, "ωB97M-V in C-PCM": 149.7}, "energy_without_thermal_terms_by_ωB97M-V_kJ_per_mol": 81.9, "centre": "Ge2", "centre's_charge": 0.02, "centre's_neighbours": [{"atoms": "Ge2–Si3", "group": "SiH₃(O), which leaves", "length_ang": 2.405, "bond_order": 0.95, "charge": 0.56}, {"atoms": "Ge2–Si1", "group": "SiH₃", "length_ang": 2.394, "bond_order": 1.01, "charge": 0.42, "angle_from_the_leaving_atom": 113}, {"atoms": "Ge2–H10", "group": "H", "length_ang": 1.552, "bond_order": 0.96, "charge": -0.09, "angle_from_the_leaving_atom": 111}, {"atoms": "Ge2–H11", "group": "H", "length_ang": 1.553, "bond_order": 0.96, "charge": -0.09, "angle_from_the_leaving_atom": 114}]}, {"point": "saddle 2", "what": "Between the two ends of its descents, Ge2–O5 forms, Ge2–Si3 breaks and O4–O5 breaks.", "unstable_mode_per_cm": "193i", "that_mode_mostly_changes": ["Ge2–O5", "Si3–O5", "O4–O5"], "free_energy_at_25_C_kJ_per_mol": {"ωB97M-V": 136.5, "PBE0-D3(BJ)": 133.0, "r²SCAN-D4": 115.3, "LC-ωPBE-D3(BJ)": 151.7, "CCSD(T)": 146.0, "ωB97M-V in C-PCM": 143.3}, "energy_without_thermal_terms_by_ωB97M-V_kJ_per_mol": 87.7, "centre": "Ge2", "centre's_charge": 0.02, "centre's_neighbours": [{"atoms": "Ge2–Si3", "group": "SiH₃(O), which leaves", "length_ang": 2.445, "bond_order": 0.85, "charge": 0.59}, {"atoms": "Ge2–Si1", "group": "SiH₃", "length_ang": 2.388, "bond_order": 0.99, "charge": 0.43, "angle_from_the_leaving_atom": 122}, {"atoms": "Ge2–O5", "group": "O(O)(Si)", "length_ang": 2.747, "bond_order": 0.09, "charge": -0.54, "hydrogen_bonds_accepted": 0, "angle_from_the_leaving_atom": 43}, {"atoms": "Ge2–H10", "group": "H", "length_ang": 1.554, "bond_order": 0.96, "charge": -0.09, "angle_from_the_leaving_atom": 106}, {"atoms": "Ge2–H11", "group": "H", "length_ang": 1.553, "bond_order": 0.96, "charge": -0.09, "angle_from_the_leaving_atom": 107}], "other_changing_bonds": [{"atoms": "Si3–O5", "length_ang": 1.944, "bond_order": 0.34}, {"atoms": "O4–O5", "length_ang": 1.531, "bond_order": 0.87}]}, {"point": "the products' complex", "molecules": "GeSi₂H₈O + 2 H₂O", "free_energy_at_25_C_kJ_per_mol": {"ωB97M-V": -400.0, "PBE0-D3(BJ)": -380.7, "r²SCAN-D4": -390.3, "LC-ωPBE-D3(BJ)": -392.8, "CCSD(T)": -405.1, "ωB97M-V in C-PCM": -392.4}, "energy_without_thermal_terms_by_ωB97M-V_kJ_per_mol": -449.6, "centre": "Ge2", "centre's_charge": 0.65, "centre's_neighbours": [{"atoms": "Ge2–Si3", "group": "SiH₃(O), which leaves", "length_ang": 3.189, "bond_order": 0, "charge": 1.02}, {"atoms": "Ge2–Si1", "group": "SiH₃", "length_ang": 2.393, "bond_order": 0.98, "charge": 0.43}, {"atoms": "Ge2–O5", "group": "O(Si)", "length_ang": 1.846, "bond_order": 0.67, "charge": -0.96, "hydrogen_bonds_accepted": 1}, {"atoms": "Ge2–H10", "group": "H", "length_ang": 1.542, "bond_order": 0.94, "charge": -0.08}, {"atoms": "Ge2–H11", "group": "H", "length_ang": 1.538, "bond_order": 0.94, "charge": -0.08}], "imaginary_modes_counted_as_real_per_cm": ["15i"]}], "barrier": {"at_25_C_kJ_per_mol": {"ωB97M-V": 140.3, "PBE0-D3(BJ)": 141.3, "r²SCAN-D4": 134.3, "LC-ωPBE-D3(BJ)": 151.7, "CCSD(T)": 151.7, "ωB97M-V in C-PCM": 151.4}, "range_over_the_methods_kJ_per_mol": 17.4, "that_range_as_percent_of_ωB97M-V's_barrier": 12, "by_ωB97M-V_it_runs": "from the separate reactants to saddle 1", "its_parts_by_ωB97M-V_kJ_per_mol": {"energy_in_a_vacuum": 130.7, "the_continuum": -41.8, "zero_point_energy": 4.2, "thermal_enthalpy": -1.7, "minus_T_times_entropy": 48.9}, "the_same_rise_by_the_structures'_B3LYP-D4_kJ_per_mol": 148.0}, "rates": [{"celsius": 25, "barrier_by_ωB97M-V_kJ_per_mol": 140.3, "log10_of_the_rate_per_second_with_1_mol_per_L_of_etchant": {"ωB97M-V": -11.8, "PBE0-D3(BJ)": -12.0, "r²SCAN-D4": -10.7, "LC-ωPBE-D3(BJ)": -13.8, "CCSD(T)": -13.8, "ωB97M-V in C-PCM": -13.7}, "log10_of_the_dilute_rate_constant_from_the_separate_reactants_by_ωB97M-V_L_per_mol_s": -11.8}, {"celsius": 80, "barrier_by_ωB97M-V_kJ_per_mol": 149.7, "log10_of_the_rate_per_second_with_1_mol_per_L_of_etchant": {"ωB97M-V": -9.3, "PBE0-D3(BJ)": -9.4, "r²SCAN-D4": -8.4, "LC-ωPBE-D3(BJ)": -11.0, "CCSD(T)": -11.0, "ωB97M-V in C-PCM": -10.9}}], "another_path": {"mechanism": "oxidation in one step", "points": ["the reactants' complex", {"point": "saddle 3", "what": "Between the two ends of its descents, Ge2–O5 forms, Si3–O5 forms, Ge2–Si3 breaks and O4–O5 breaks.", "unstable_mode_per_cm": "89i", "that_mode_mostly_changes": ["Si3–O5"], "free_energy_at_25_C_kJ_per_mol": {"ωB97M-V": 141.5, "PBE0-D3(BJ)": 145.6, "r²SCAN-D4": 137.7, "LC-ωPBE-D3(BJ)": 151.3, "CCSD(T)": 152.5, "ωB97M-V in C-PCM": 151.3}, "energy_without_thermal_terms_by_ωB97M-V_kJ_per_mol": 90.8, "centre": "Ge2", "centre's_charge": 0.04, "centre's_neighbours": [{"atoms": "Ge2–Si3", "group": "SiH₃(O), which leaves", "length_ang": 2.396, "bond_order": 0.97, "charge": 0.5}, {"atoms": "Ge2–Si1", "group": "SiH₃", "length_ang": 2.392, "bond_order": 1.0, "charge": 0.43, "angle_from_the_leaving_atom": 117}, {"atoms": "Ge2–O5", "group": "O(O)(Si)", "length_ang": 2.973, "bond_order": 0, "charge": -0.61, "hydrogen_bonds_accepted": 0, "angle_from_the_leaving_atom": 51}, {"atoms": "Ge2–H10", "group": "H", "length_ang": 1.55, "bond_order": 0.97, "charge": -0.08, "angle_from_the_leaving_atom": 110}, {"atoms": "Ge2–H11", "group": "H", "length_ang": 1.552, "bond_order": 0.96, "charge": -0.09, "angle_from_the_leaving_atom": 109}], "other_changing_bonds": [{"atoms": "Si3–O5", "length_ang": 2.382, "bond_order": 0.14}, {"atoms": "O4–O5", "length_ang": 1.478, "bond_order": 0.93}]}, "the products' complex"], "barrier_at_25_C_kJ_per_mol": {"ωB97M-V": 141.5, "PBE0-D3(BJ)": 145.6, "r²SCAN-D4": 137.7, "LC-ωPBE-D3(BJ)": 151.3, "CCSD(T)": 152.5, "ωB97M-V in C-PCM": 151.3}}, "net_reaction": {"about": "That bond's reaction with the neutral reagent, between separate molecules in the continuum with no explicit water, each at 1 mol/L but for water, which is pure. The path's own products may differ from these, as by taking up water. Against eight measured equilibria, ωB97M-V's net reactions are 28 kJ/mol (109%) too favourable for the four in which HF replaces a borate's OH, and 6 (47%) off on average for the rest.", "smiles": "OO + [SiH3][GeH2][SiH3] >> O + [SiH3][O][GeH2][SiH3]", "free_energy_at_25_C_kJ_per_mol": {"ωB97M-V": -418.4, "PBE0-D3(BJ)": -397.1, "r²SCAN-D4": -407.7, "LC-ωPBE-D3(BJ)": -411.7, "CCSD(T)": -424.4, "ωB97M-V in C-PCM": -416.4}, "energy_without_thermal_terms_by_ωB97M-V_kJ_per_mol": -433.1}, "starts_in_the_search": 16219, "series": ["Ge–SiH₃, with H or SiH₃ on the centre, in which what changes is the number of SiH₃ groups on the centre", "Ge(SiH₃)–SiH₃, with H or OH on the centre, in which what changes is the number of OH groups on the centre", "Ge(SiH₃)–SiH₃, with H or F on the centre, in which what changes is the number of F groups on the centre", "MH₂ with two M′H₃ groups, one of which leaves, in which what changes is the elements M and M′", "GeH₂(SiH₃)–SiH₃ with each etchant"], "structures_ang": {"the separate cluster": ["Si -1.481 -1.152 -0.720", "Ge -0.502 0.791 0.270", "Si 1.864 0.550 0.514", "H -1.223 -2.344 0.131", "H -2.951 -0.991 -0.875", "H -0.888 -1.396 -2.061", "H -0.806 2.025 -0.609", "H -1.141 1.042 1.655", "H 2.465 1.764 1.126", "H 2.170 -0.618 1.382", "H 2.494 0.328 -0.813"], "the reactants' complex": ["Si -1.116 -1.210 1.599", "Ge 0.383 -1.725 -0.192", "Si -0.291 -0.745 -2.265", "O 2.446 1.532 0.557", "O 1.425 1.585 1.571", "O -0.615 2.685 0.179", "H -1.600 0.190 1.501", "H -0.452 -1.395 2.916", "H -2.294 -2.115 1.532", "H 1.812 -1.245 0.155", "H 0.470 -3.259 -0.355", "H -1.675 -1.169 -2.604", "H -0.265 0.738 -2.166", "H 0.615 -1.160 -3.368", "H 2.390 0.609 0.246", "H 0.657 1.981 1.074", "H -0.469 2.517 -0.767", "H -1.422 2.187 0.387"], "saddle 1": ["Si -1.970 2.648 -0.623", "Ge -0.321 1.293 -1.708", "Si 1.206 0.443 -0.071", "O 0.809 -2.680 -0.090", "O 0.174 -1.515 -0.734", "O -0.031 -2.648 2.243", "H -1.318 3.683 0.224", "H -2.853 3.342 -1.599", "H -2.827 1.810 0.258", "H 0.457 2.198 -2.696", "H -1.053 0.234 -2.563", "H 2.389 -0.373 -0.464", "H 1.887 1.753 0.287", "H 0.632 0.073 1.249", "H 0.491 -2.682 0.932", "H 1.775 -2.506 -0.105", "H 0.151 -1.778 2.637", "H 0.403 -3.295 2.824"], "intermediate 1": ["Si -1.881 -0.334 -1.376", "Ge -0.700 -1.351 0.441", "Si -0.269 0.188 2.239", "O 1.186 1.525 0.043", "O 1.459 0.811 1.298", "O 2.128 0.079 -1.704", "H -3.126 0.317 -0.883", "H -2.275 -1.320 -2.421", "H -1.054 0.713 -2.032", "H -1.567 -2.546 0.918", "H 0.584 -1.986 -0.157", "H -0.744 1.587 2.036", "H -1.445 -0.277 3.113", "H 0.820 -0.128 3.218", "H 1.608 0.911 -0.756", "H 1.695 2.357 0.103", "H 1.834 -0.828 -1.502", "H 1.749 0.284 -2.576"], "saddle 2": ["Si 2.292 -1.113 1.666", "Ge 1.905 -0.955 -0.685", "Si -0.041 0.207 -1.602", "O -1.151 1.683 0.719", "O -0.075 0.686 0.282", "O -3.245 0.368 0.717", "H 2.537 0.233 2.249", "H 3.472 -1.964 1.996", "H 1.113 -1.706 2.352", "H 1.842 -2.397 -1.262", "H 3.163 -0.316 -1.335", "H -1.388 -0.434 -1.512", "H 0.303 -0.270 -3.023", "H -0.113 1.670 -1.923", "H -1.166 2.367 0.016", "H -4.044 0.920 0.767", "H -3.318 -0.124 -0.119", "H -2.086 1.144 0.696"], "the products' complex": ["Si 1.378 1.896 -0.406", "Ge 1.151 -0.456 -0.780", "Si -1.778 -1.191 -1.803", "O -1.397 -0.163 1.918", "O -0.661 -0.784 -0.661", "O 1.134 -0.028 3.078", "H 0.531 2.288 0.746", "H 2.798 2.224 -0.121", "H 0.934 2.627 -1.619", "H 1.558 -0.936 -2.188", "H 1.761 -1.362 0.303", "H -3.092 -1.291 -1.124", "H -1.440 -2.493 -2.433", "H -1.847 -0.157 -2.869", "H -1.786 0.725 1.890", "H -1.201 -0.379 0.976", "H 0.240 -0.069 2.663", "H 1.716 -0.451 2.430"], "saddle 3": ["Si 0.611 2.563 -0.413", "Ge 0.020 1.585 1.687", "Si -0.697 -0.701 1.656", "O 1.024 -1.962 -0.694", "O 0.847 -0.597 -0.155", "O -0.858 -2.255 -2.301", "H -0.356 2.181 -1.475", "H 0.592 4.051 -0.312", "H 1.975 2.166 -0.846", "H 1.226 1.742 2.647", "H -1.110 2.453 2.302", "H -1.599 -1.110 0.550", "H 0.274 -1.741 2.075", "H -1.657 -0.707 2.831", "H 0.248 -2.095 -1.407", "H 1.873 -1.950 -1.179", "H -1.664 -1.922 -1.870", "H -0.749 -1.703 -3.094"]}, "run_times": ["search by a learned potential (OrbMol-v2) plus a model of solvation, 4 runs (7 to 18 atoms): 19 to 878 s each on 16 vCPUs (AMD EPYC, Intel Xeon).", "convergence of saddles, with the descents to their ends, by B3LYP-D4 in C-PCM water, in PySCF, 5 runs (18 atoms): 310 to 1,023 s each on 8 vCPUs (AMD EPYC, Intel Xeon).", "relaxation of the lowest candidates by B3LYP-D4 in C-PCM water, in PySCF, 4 runs (18 atoms): 73 to 544 s each on 8 vCPUs (AMD EPYC, Intel Xeon).", "search by a learned potential (OrbMol-v2) plus a model of solvation, 2 runs (18 atoms): 280 s each on 32 vCPUs (AMD EPYC).", "vibrations by B3LYP-D4 in C-PCM water, in PySCF, 8 runs (18 atoms): 182 to 308 s each on 16 vCPUs (AMD EPYC, Intel Xeon).", "def2-TZVPD single points in PySCF, in four functionals in SMD water, and in ωB97M-V also in C-PCM and a vacuum, 14 runs (3 to 18 atoms): 18 to 366 s each on 4 vCPUs (AMD EPYC, Intel Xeon).", "relaxation of the lowest candidates by B3LYP-D4 in C-PCM water, in PySCF, 5 runs (3 to 12 atoms): 17 to 159 s each on 4 vCPUs (AMD EPYC).", "vibrations by B3LYP-D4 in C-PCM water, in PySCF, 5 runs (3 to 12 atoms): 7 to 196 s each on 4 vCPUs (AMD EPYC).", "search by a learned potential (OrbMol-v2) plus a model of solvation, 3 runs (3 to 7 atoms): 10 to 306 s each on 4 vCPUs (AMD EPYC)."]}